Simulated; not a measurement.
{"formula": "Cu2CdGeSe2S2", "space_group": "Fmm2", "property": "surface energy and band edges", "of": {"face": "(0 1 0)", "terminations": ["Se, with 2 Cu at 0.14 Å beneath it as cut", "CdGeS2, with Se at 1.85 Å beneath it as cut"]}, "method": {"name": "r²SCAN on a slab", "program": "dft"}, "notes": ["The cut breaks 4.7 Cu–S (2.29 Å), 2.3 Cd–Se (2.64 Å) and 2.3 Ge–Se (2.38 Å) bonds per nm², for the two new faces together.", "The slab's two sides differ, so its energy and stress are their means, and any pair of numbers is in the order of the terminations.", "The slab is bare and stoichiometric. A learned potential (PET-OMat) chose its cut.", "The remaining notes are on the crystal's structure and ground state.", "r²SCAN puts Cu's and Ag's filled d levels too high, so such a compound's gap is typically 0.6 to 1.1 eV too narrow, and can close."], "caution": "Some of these results are doubtful; see the notes after them.", "structure": {"cell": {"a": 7.944, "b": 7.976, "c": 10.792}, "sites": [["Cu", "8b", 0.25, 0.25, 0], ["Cd", "4a", 0, 0, 0.228], ["Ge", "4a", 0, 0, 0.7329], ["Se", "8c", 0, 0.2324, 0.8714], ["S", "8d", 0.2248, 0, 0.6024]], "relaxed_in": "r²SCAN", "starting_structure": "a calculated one from the Open Quantum Materials Database", "slab": {"atoms": 40, "thickness_A": 19.9, "surface_cell": {"a": 6.7, "b": 6.7, "gamma": 107.3}}}, "values": {"mean_surface_energy_J_per_m2": null, "ionisation_energy_eV": null, "electron_affinity_eV": null}, "ground_state": {"method": "r²SCAN", "program": "dft", "energy_above_hull_meV_per_atom": 16, "magnetic_order": "none"}, "notes_on_the_results": {"notes": ["As cut, the slab has an electric field inside, from a polar cut or from charge that passes between its sides, and it wasn't relaxed. Another termination of this face needn't have one. Such a field tilts a slab's levels, and makes its energy depend on its thickness. So its figures are unreliable, and none is given as a value."], "on_the_method": {"known_error": "None applies, since it gives no value."}}, "run_times": {"this_property": ["The learned potential PET-OMat, first guess at the structure, which DFT may not use (8 atoms): 9 s on 4 vCPUs (AMD EPYC).", "The learned potential PET-OMat, screening and relaxations of candidate slabs, 4 runs (at most 128 atoms): from 38 s (1 face) to 4.9 min (13 faces) on 16 vCPUs, summing to 7.2 min.", "r²SCAN single point, 16 runs: from 20 s (48 atoms, 6 k-points, cell with vacuum) to 6.4 min (80 atoms, 54 k-points, cell with vacuum) on 16 vCPUs (AMD EPYC), summing to 21 min.", "r²SCAN single point, 4 runs: from 23 s (8 atoms, 175 k-points) to 33 s (24 atoms, 9 k-points, cell with vacuum) on 4 vCPUs (AMD EPYC), summing to 1.8 min.", "r²SCAN relaxation in a fixed cell, 4 runs (cell with vacuum): from 38 s (24 atoms, 16 k-points, 5 steps) to 5.2 min (80 atoms, 12 k-points, 8 steps) on 16 vCPUs (AMD EPYC), summing to 9.9 min.", "r²SCAN single point with band energies, 2 runs (cell with vacuum): 69 s (40 atoms, 25 k-points, bands at 20 k-points) and 4.1 min (80 atoms, 15 k-points, bands at 17 k-points) on 16 vCPUs (AMD EPYC).", "r²SCAN single point with band energies (8 atoms, 5×5×5 k-mesh, bands at 1 k-point): 7 s on 4 vCPUs (AMD EPYC).", "HSE06 single point with band energies (8 atoms, 5×5×5 k-mesh, bands at 2 k-points): 49 s on 16 vCPUs (AMD EPYC).", "HSE06 single point, 2 runs (cell with vacuum): 56 s (24 atoms, 9 k-points) and 4.4 min (48 atoms, 6 k-points) on 16 vCPUs (AMD EPYC).", "Together these used 13 vCPU-hours.", "These runs were for 5 cuts of its faces together."]}}